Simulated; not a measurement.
{"formula": "C12H12CrO6", "space_group": "R3", "property": "relaxed structure and formation energy", "method": {"name": "r²SCAN+rVV10", "program": "dft", "known_error": "On molecular and organic crystals with hydrogen in our tests, none with a Hubbard U, it put 14 formation energies 0.1 eV per atom below their measured enthalpies, and made volumes 5% too small, on average. Its competing phases and elements may have used any of our builds. Put on one zero, their energies agreed within 0.13 meV per atom in nine of ten, but about one magnetic run in fifty ended in another state."}, "notes": ["The hull is built from a list of measured and predicted phases of these elements, in the same method. Most of those were relaxed by a learned potential and then loosely by DFT, which in a few left the potential's cell as it was.", "In our tests the cohesive energies of 22 transition metals missed by 0.4 eV per atom on average, and a compound carries its elements' errors in proportion.", "The formation energy leaves out zero-point energy, which matters with so much hydrogen.", "The cohesive energy is relative to free atoms, and not to free molecules.", "An organic compound can lie far above the hull and still keep, since its bonds change only over high barriers.", "The groups are judged by their atoms' distances, and leave out bonds to metals.", "A label such as H1 counts that element's sites, in the structure's order.", "Our list of phases has no other structure of this formula, so none was compared.", "In a crystal of molecules, the gap in r²SCAN+rVV10 was typically 35 to 45% narrower than by G₀W₀ in our tests."], "values": {"formation_energy_eV_per_atom": -0.408, "energy_above_hull_meV_per_atom": 294, "cohesive_energy_eV_per_atom": 4.97, "band_gap_eV": 3.55, "gap_is_direct": true, "least_direct_gap_eV": 3.55, "density_g_per_cm3": 1.72, "volume_Å3_per_atom": 9.5, "magnetic_order": "none", "covalent_groups_of_non_metals_per_formula_unit": {"C9H12O3": 1, "CO": 3}, "dimensions_of_bonding": 0, "is_polar": true, "nearest_neighbours_Å": {"H–O": 0.99, "H–C": 1.08, "C–O": 1.16, "C–C": 1.4, "Cr–C": 1.82}, "neighbours": {"Cr": "9 C (3 at 1.82, 3 at 2.23 and 3 at 2.24 Å)", "H1": "1 O at 0.99 Å, facing 1 O at 1.67 Å (O–H···O 164°)", "H2, H3 and H4": "1 C at 1.08 to 1.10 Å", "C1": "1 O at 1.16 Å and 1 Cr at 1.82 Å (O–C–Cr 177°)", "C2": "3 C (1 at 1.40, 1 at 1.42 and 1 at 1.50 Å) and 1 Cr at 2.24 Å", "C3": "2 H at 1.09 and 1.10 Å (107° apart), 1 O at 1.41 Å and 1 C at 1.50 Å (O–C–C 114°)", "C4": "1 H at 1.08 Å, 2 C at 1.40 and 1.42 Å (C–C–C 120°) and 1 Cr at 2.23 Å", "O1": "1 H at 0.99 Å and 1 C at 1.41 Å", "O2": "1 C at 1.16 Å"}, "lowest_mixture_of_other_formulas": [{"formula": "C", "share_of_atoms": 0.363}, {"formula": "H2O", "space_group": "R-3", "share_of_atoms": 0.29, "formation_energy_eV_per_atom": -1.067, "structure_is_from": "the Materials Project"}, {"formula": "Cr(OH)3", "space_group": "R-3", "share_of_atoms": 0.226, "formation_energy_eV_per_atom": -1.597, "structure_is_by_analogy": true}, {"formula": "CH4", "space_group": "I-43m", "share_of_atoms": 0.121, "formation_energy_eV_per_atom": -0.258, "structure_is_from": "the Materials Project"}], "energy_above_that_mixture_meV_per_atom": 294}, "measured": ["Measured at an unlisted temperature: a = 12.698 Å and c = 6.858 Å (Christofi et al., Journal of the Chemical Society, Dalton Transactions, 2000; COD 7009588). The relaxed volume is 7.8% smaller. In the measured cell, the relaxed fractional coordinates put every atom but H within 0.16 Å of its measured place, and every H within 0.32 Å. A measured place of H is often rough, above all where it was found with X-rays, which hardly see H and put it too near the atom that it is bonded to.", "Measured: volume 10.30 Å³/atom (293 K, diffraction)."], "structure": {"cell": {"a": 12.282, "c": 6.762}, "sites": [["Cr", "3a", 0, 0, -0.0056], ["H", "9b", 0.0087, 0.317, 0.3331], ["H", "9b", 0.0226, 0.5705, 0.8225], ["H", "9b", 0.0325, 0.5417, 0.075], ["H", "9b", 0.2136, 0.7805, 0.9079], ["C", "9b", 0.043, 0.906, 0.8408], ["C", "9b", 0.0641, 0.1327, 0.251], ["C", "9b", 0.0593, 0.5285, 0.9262], ["C", "9b", 0.1321, 0.0676, 0.2507], ["O", "9b", 0.0033, 0.399, 0.8835], ["O", "9b", 0.0712, 0.8438, 0.7492]], "relaxed_in": "r²SCAN+rVV10", "before_relaxation": {"source": "a measured one from the Crystallography Open Database", "space_group": "R3", "cell": {"a": 12.698, "c": 6.858}, "sites": [["Cr", "3a", 0, 0, 0], ["H", "9b", 0.0102, 0.3171, 0.3147], ["H", "9b", 0.0415, 0.5621, 0.8296], ["H", "9b", 0.0501, 0.5387, 0.0636], ["H", "9b", 0.1987, 0.7601, 0.8955], ["C", "9b", 0.0378, 0.9057, 0.844], ["C", "9b", 0.0591, 0.1283, 0.251], ["C", "9b", 0.068, 0.5273, 0.9274], ["C", "9b", 0.1278, 0.0681, 0.2508], ["O", "9b", 0.0167, 0.4034, 0.8808], ["O", "9b", 0.0626, 0.846, 0.7501]]}}, "notes_on_the_results": {"notes": ["DFT reaches this structure both by itself and after a learned potential has taken the relaxation's first steps. No distortion of lower symmetry was looked for, except any that an order of spins or orbitals brings, so the crystal may be unstable against one.", "Its volume ends 8% smaller than in the measured structure from which it began. The calculation leaves out thermal and zero-point expansion.", "The strongest bonds, judged by their lengths, form separate CrH₁₂C₁₂O₆ groups, and the shortest contact between those is H–O at 1.67 Å. Between atoms other than H it is O–O at 2.63 Å.", "The formation energy is relative to antiferromagnetic bcc Cr, H₂ molecules, graphite and O₂ molecules.", "No moments survive from a start with parallel spins.", "The band gap is direct, at a point near k = (0, 0.02, 0.24). The valence bands are as high at a point near k = (0.01, 0, 0.38), to within 0.01 eV. Here k is in the reciprocal axes of the conventional cell."]}, "run_times": {"relaxation_and_ground_state": ["The learned potential PET-OMat, first guess at the structure, which DFT may not use (31 atoms): 15 s on 4 vCPUs (AMD EPYC).", "r²SCAN+rVV10 single point, 2 runs (31 atoms, spin-polarised): 10 s (32 k-points) and 11 s (28 k-points) on 16 vCPUs (AMD EPYC).", "r²SCAN+rVV10 relaxation, 4 runs (31 atoms): from 7 s (3×3×3 k-mesh, 3 steps) to 24 s (28 k-points, 12 steps) on 16 vCPUs (AMD EPYC), summing to 57 s.", "r²SCAN+rVV10 single point with band energies, 3 runs (31 atoms, 32 k-points): from 9 s (bands at 39 k-points) to 12 s (bands at 42 k-points) on 16 vCPUs (AMD EPYC), summing to 31 s.", "Together these used 30 vCPU-minutes."]}}